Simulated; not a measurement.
{"formula": "La2NiO3F2", "space_group": "Cccm", "property": "band gap", "method": {"name": "HSE06, without phonons or spin–orbit coupling", "program": "dft", "known_error": "In our tests on 44 magnetic insulators of 3d metals, HSE06 missed the measured gap, mostly an edge of absorption, by 0.7 eV on average, and was usually too wide."}, "notes": ["Excitations within a partly filled d shell can absorb light far below this gap.", "Coordinates of k are in the reciprocal axes of the conventional cell.", "The remaining notes are on the crystal's structure and ground state.", "r²SCAN+U can choose the wrong magnetic order, or give one to a crystal that really has none."], "structure": {"cell": {"a": 5.802, "b": 12.98, "c": 5.65}, "sites": [["La", "8l", 0.2153, 0.8912, 0], ["Ni", "4e", 0.25, 0.25, 0], ["O", "4a", 0, 0, 0.25], ["O", "8h", 0, 0.2265, 0.25], ["F", "8l", 0.1381, 0.4094, 0]], "relaxed_in": "r²SCAN+U (U = 2.4 eV on Ni)", "starting_structure": "a calculated one from the Open Quantum Materials Database"}, "values": {"band_gap_eV": 4.39, "gap_type": "indirect", "valence_top_at": "zone-boundary point k = (0.5, 0.5, 0)", "conduction_bottom_at": "Γ", "least_direct_gap_eV": 4.5, "least_direct_gap_at": "zone-boundary point k = (0.5, 0.5, 0)", "sizes_of_the_largest_moments_within_atomic_spheres_μB": {"Ni": 1.69}}, "ground_state": {"method": "r²SCAN+U", "program": "dft", "energy_above_hull_meV_per_atom": 108, "band_gap_eV": 3.24, "magnetic_order": "antiferromagnetic"}, "run_times": {"this_property": ["HSE06 single point with band energies (16 atoms, 36 k-points, bands at 3 k-points, spin-polarised): 45 s on 16 vCPUs (AMD EPYC)."]}}